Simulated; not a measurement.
{"formula": "MgTiN2", "space_group": "R-3m", "property": "band gap", "method": {"name": "HSE06, without phonons or spin–orbit coupling, but for the values that name the coupling", "program": "dft", "known_error": "In our tests on 150 semiconductors to which it gave 1 to 4 eV, HSE06 missed the measured gap by 0.3 eV on average, and was up to about 1 eV too narrow in ionic ones."}, "notes": ["Coordinates of k are in the reciprocal axes of the conventional cell."], "caution": "The crystal's structure or ground state is in some doubt; see the notes after the results.", "values": {"band_gap_eV": 1.29, "gap_type": "indirect", "valence_top_at": "Γ", "conduction_bottom_at": "zone-boundary point k = (0, 0.5, 1)", "least_direct_gap_eV": 2.56, "least_direct_gap_at": "Γ", "band_gap_with_spin_orbit_eV": 1.28}, "structure": {"cell": {"a": 3.01, "c": 14.938}, "sites": [["Mg", "3a", 0, 0, 0], ["Ti", "3b", 0, 0, 0.5], ["N", "6c", 0, 0, 0.2431]], "relaxed_in": "r²SCAN", "starting_structure": "a calculated one from the Materials Project"}, "ground_state": {"method": "r²SCAN", "program": "dft", "energy_above_hull_meV_per_atom": 0, "band_gap_eV": 0.64, "magnetic_order": "none"}, "notes_on_the_results": {"notes": ["The gap with spin–orbit coupling is HSE06's, less the 0.01 eV that the coupling takes from the gap in r²SCAN on this structure.", "The remaining notes are on the crystal's structure and ground state.", "Learned potentials relaxed some other structures of this formula and put them higher, and DFT didn't calculate them, so one may still be lower."]}, "run_times": {"this_property": ["HSE06 single point (4 atoms, 392 k-points): 7 s on 16 vCPUs (AMD EPYC).", "r²SCAN+SOC single point with band energies (4 atoms, 392 k-points, with a search for the band edges): 19 s on 4 vCPUs (AMD EPYC).", "Together these used 3.1 vCPU-minutes.", "Of these, the runs added for a study of the band edges with spin–orbit coupling used 76 vCPU-seconds."]}}